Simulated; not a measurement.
{"formula": "Ag4InGa", "space_group": "C2/m", "property": "Bader charges", "method": {"name": "r²SCAN, with Bader's analysis of the density", "program": "our DFT code", "known_error": "In our tests on over 100 crystals, our DFT code's and VASP's mean charges of an element differed by 0.01 e in the median, and by about 0.3 e at most, in perchlorates, where our DFT code's match a calculation with all the electrons."}, "notes": ["A Bader charge is not an oxidation state: in a salt it's usually smaller, and in an alloy it also counts how the atoms share the space.", "Our own script averages the atoms' charges, and gives any maximum of the density on a bond between two like atoms of a non-metal or metalloid to those atoms.", "Electrons between the atoms, as in an electride, count as an atom's unless the density has a maximum there."], "structure": {"cell": {"a": 5.38, "b": 7.915, "c": 5.947, "beta": 118}, "sites": [["Ag", "8j", 0.0198, 0.3153, 0.2591], ["In", "2a", 0, 0, 0], ["Ga", "2c", 0, 0, 0.5]], "relaxed_in": "r²SCAN", "starting_structure": "a calculated one from the Alexandria database"}, "values": {"mean_charges_e": {"Ag": -0.13, "In": 0.36, "Ga": 0.16}, "mean_basin_volumes_Å3": {"Ag": 18.9, "In": 19.5, "Ga": 16.6}}, "ground_state": {"method": "r²SCAN", "program": "our DFT code", "energy_above_hull_meV_per_atom": 72, "magnetic_order": "none"}, "run_times": {"this_property": ["Our DFT code, r²SCAN single point with Bader charges (6 atoms, 900 k-points): 60 s on 4 vCPUs (Intel Xeon)."]}}